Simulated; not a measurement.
{"material": "amorphous SiO₂/largely crystalline HfO₂ with an oxide layer of 75% Pb and 25% Sm", "family": "dipole layers between amorphous silica and largely crystalline hafnia", "design": {"dopant": "Pb", "codopant": "Sm", "share": 25}, "added_cations_1e14_per_cm2": {"Pb": 5.44, "Sm": 1.81}, "method": "Learned potentials made this structure. NEP89 quenched the two films, and PET-MAD relaxed them, and then, with every mass set to 25 u, melted the middle of the stack at 5000 K, held it at 3200 K for 4.5 ps, cooled it to 1400 K in 9 ps and then to 100 K, and relaxed it. r²SCAN in our DFT code at 500 eV (PAW, Γ point, dipole correction) then relaxed it for up to 12 steps, towards 0.12 eV/Å. Atoms tagged 0 stayed where the potentials put them, and those tagged 2 moved as one body. The undoped stacks' and crystalline oxides' values were calculated beforehand in our DFT code, with the same PAW files. A threshold shift is the vacuum step of a blank, which is the same stack with a layer of HfO₂, less this stack's. The learned potential is poor for open 4f shells, so it melted Y in place of Sm, and only the DFT relaxation tells the two apart. There Sm is trivalent, with its 4f electrons held in the core, so their levels are left out of the gap.", "check_against_measurements": "This method missed its check: for six elements, differences between mean shifts were 0.32 V off, where 0.25 was allowed and predicting no change gives 0.44. That supports a large change's direction, and not its size. The other quantities are unchecked. No measured shift was compared for Pb. No measured shift was compared for Sm.", "limits": "There is no silicon channel, gate metal or fixed charge, and the layer was put at the interface by hand. The potentials have no explicit long-range electrostatics. PET-MAD's energies favour large dipoles more than r²SCAN's do, so it probably exaggerates differences between layers. The slab's free faces can set its gap. The melt's height is fixed by an assumed volume for each oxide, which the added thickness mostly repeats.", "note": "This is one small glass. Its step scatters from glass to glass by 0.6 to 1.2 V, depending on the layer, so only the mean of many is a prediction. A state's shares are as our DFT code divides it among the atoms, and another division would give other shares.", "caution": "Some of these results are doubtful; see the notes after them.", "zero_of_the_shifts": "The blank only adds HfO₂ to HfO₂, which should shift nothing, yet its vacuum step lies 0.26 ± 0.05 V from that of the stack with no layer, for an unknown cause. So the zero of these shifts is unsure by about that much, and those from the blank were mostly more negative than the measured ones.", "threshold_shift_of_all_cells_V": {"mean": -0.701, "standard_error": 0.072, "cells": 126, "mean_from_the_stack_with_no_layer": -0.436}, "r2SCAN": {"vacuum_step_hafnia_less_silica_eV": -0.133, "slab_gap_eV": 2.658, "highest_filled_state_shares": {"Si": 0.0, "O": 0.94, "Hf": 0.06, "Pb": 0.0, "Sm": 0.0}, "lowest_empty_state_shares": {"Si": 0.02, "O": 0.33, "Hf": 0.01, "Pb": 0.64, "Sm": 0.0}, "threshold_shift_V": -1.394, "largest_force_left_eV_per_angstrom": 0.058, "dopants": {"Pb": {"effective_coordination_number": 2.88, "oxygen_bond_angstrom": 2.298, "share_of_its_oxygens_on_Si": 0.53, "share_of_its_oxygens_on_Hf": 0.4}, "Sm": {"effective_coordination_number": 5.63, "oxygen_bond_angstrom": 2.341, "share_of_its_oxygens_on_Si": 0.33, "share_of_its_oxygens_on_Hf": 0.75}}, "Si_O_Si_bridges": 41, "oxygens_on_one_Si": 14, "O_O_bonds": 0}, "structure_from_the_learned_potentials": {"cell_angstrom": [10.5, 10.5, 30.0], "elements": "Si Si O O Si O Si O Si Si O O O O O O Si O O Si O O Si O O O O O Si O O O O Si O O Si Si O O Si O Si Si O O Si Si O O O O O O Si O O O O O O O Si O O Si O Si Si O O Si O O O Hf Hf O Hf Hf O Hf Hf O O O O O O Hf O O O O O O O O O Hf Hf O O O Hf Hf O O O Hf O O O O Hf O Hf O O Hf Hf O Hf Hf Hf Hf O O O O O Hf O Hf O O O O O Hf O O O Hf O O Pb O Pb O Pb O O O O O Pb Pb Sm Pb Sm", "tags": "10101111000111100010000110110000000110011110001110101001110001100001000111221222111212212211122122212112111212222121112212112121112222112121112211111111111111111", "positions_angstrom": [[1.411, 2.065, 12.346], [3.743, 7.962, 6.385], [0.738, 10.222, 9.471], [6.683, 7.696, 8.28], [4.283, 4.053, 17.816], [1.2, 7.749, 9.776], [7.935, 9.533, 11.298], [2.73, 5.654, 9.482], [7.82, 4.75, 7.438], [2.595, 2.684, 7.715], [5.491, 1.182, 6.552], [9.927, 6.413, 16.466], [4.071, 4.961, 13.148], [4.491, 10.278, 13.576], [6.841, 9.752, 10.081], [7.615, 5.301, 8.957], [2.109, 6.927, 8.695], [10.08, 1.79, 8.551], [6.162, 6.64, 10.734], [6.416, 6.373, 9.165], [4.412, 10.348, 8.514], [3.906, 3.559, 8.034], [4.159, 0.345, 6.977], [8.344, 0.288, 12.174], [4.802, 7.794, 12.644], [9.396, 4.462, 7.275], [2.232, 3.46, 12.11], [4.762, 0.412, 11.003], [6.806, 7.455, 6.668], [1.114, 6.364, 7.563], [6.284, 1.548, 9.048], [2.072, 2.208, 9.151], [2.573, 7.153, 5.533], [4.028, 4.717, 9.155], [5.128, 5.672, 8.502], [0.667, 1.988, 13.758], [10.436, 8.798, 9.567], [6.64, 1.864, 7.483], [7.368, 5.939, 6.413], [2.501, 0.837, 12.224], [0.586, 7.183, 17.312], [5.464, 3.035, 18.199], [4.256, 8.69, 13.966], [9.496, 8.738, 6.74], [3.752, 9.564, 6.085], [1.523, 3.654, 7.041], [4.107, 0.824, 12.394], [0.731, 1.353, 9.584], [4.37, 4.065, 10.614], [0.493, 5.216, 5.345], [2.895, 3.903, 18.759], [6.892, 3.44, 7.205], [6.868, 9.48, 17.126], [9.544, 8.254, 8.302], [1.056, 6.641, 5.971], [9.352, 8.824, 10.759], [7.327, 8.394, 12.312], [0.397, 1.808, 11.096], [3.296, 7.754, 7.95], [2.926, 1.389, 6.824], [8.011, 1.134, 7.085], [1.933, 6.23, 17.153], [3.853, 3.733, 12.129], [10.473, 7.84, 5.788], [5.292, 7.533, 6.053], [9.605, 1.288, 7.057], [10.063, 10.273, 6.675], [5.586, 0.212, 9.644], [0.107, 3.94, 6.337], [7.954, 8.522, 6.198], [10.096, 2.412, 5.949], [6.305, 7.139, 12.281], [3.286, 9.337, 20.704], [8.521, 9.346, 20.577], [1.934, 4.049, 22.838], [8.653, 0.548, 24.22], [6.921, 2.228, 19.384], [4.652, 7.554, 22.644], [3.406, 0.55, 24.229], [6.067, 2.3, 23.119], [3.866, 3.9, 16.252], [4.282, 7.477, 20.612], [1.994, 9.56, 19.071], [9.904, 4.052, 22.633], [0.585, 2.349, 20.862], [9.903, 0.551, 22.637], [4.702, 2.304, 24.596], [5.84, 9.332, 20.965], [4.652, 0.554, 22.641], [0.82, 5.8, 23.119], [2.731, 7.562, 19.114], [9.014, 3.072, 16.363], [5.501, 7.798, 18.877], [9.901, 7.552, 22.634], [1.933, 7.552, 22.839], [2.723, 8.196, 14.052], [9.951, 2.303, 24.594], [7.511, 9.301, 24.643], [7.51, 5.796, 24.648], [7.001, 9.297, 19.141], [6.067, 9.3, 23.121], [2.906, 1.044, 19.481], [5.774, 2.116, 20.976], [2.26, 2.301, 24.655], [9.549, 7.518, 20.505], [9.661, 0.531, 20.501], [5.854, 6.075, 20.886], [2.261, 9.301, 24.654], [0.547, 9.267, 20.793], [3.405, 7.55, 24.231], [7.182, 0.55, 22.828], [4.652, 4.058, 22.644], [1.932, 0.55, 22.841], [0.175, 6.921, 18.906], [0.82, 2.3, 23.123], [7.236, 5.562, 16.868], [8.974, 4.738, 17.279], [7.894, 4.11, 18.993], [9.952, 9.297, 24.594], [8.656, 7.547, 24.22], [9.486, 4.108, 20.601], [7.509, 2.298, 24.642], [4.518, 0.445, 20.598], [6.728, 6.011, 19.13], [0.819, 9.3, 23.122], [1.874, 5.704, 19.475], [7.183, 4.05, 22.829], [4.792, 5.563, 18.144], [8.514, 2.296, 20.759], [5.034, 8.364, 15.334], [7.179, 7.548, 22.836], [3.405, 4.05, 24.23], [9.951, 5.798, 24.591], [8.655, 4.048, 24.218], [0.123, 4.14, 18.848], [8.445, 5.831, 20.698], [4.702, 5.801, 24.605], [0.406, 0.561, 18.854], [2.259, 5.801, 24.65], [1.506, 2.384, 18.996], [3.492, 9.591, 17.645], [9.118, 10.234, 15.347], [4.704, 9.303, 24.6], [6.065, 5.798, 23.127], [0.493, 5.715, 21.011], [0.858, 8.767, 17.321], [6.064, 4.54, 14.807], [3.158, 5.871, 20.888], [1.662, 3.746, 15.535], [1.204, 2.178, 17.006], [5.062, 0.331, 16.687], [8.071, 7.522, 18.901], [8.292, 0.743, 18.765], [5.728, 0.495, 18.956], [6.752, 6.097, 13.39], [4.561, 2.37, 12.725], [10.163, 10.281, 13.408], [2.622, 6.671, 12.464], [3.917, 7.505, 17.176], [7.847, 8.288, 15.576], [9.695, 1.039, 16.91]]}, "structure_after_r2SCAN": {"cell_angstrom": [10.5, 10.5, 30.0], "elements": "Si Si O O Si O Si O Si Si O O O O O O Si O O Si O O Si O O O O O Si O O O O Si O O Si Si O O Si O Si Si O O Si Si O O O O O O Si O O O O O O O Si O O Si O Si Si O O Si O O O Hf Hf O Hf Hf O Hf Hf O O O O O O Hf O O O O O O O O O Hf Hf O O O Hf Hf O O O Hf O O O O Hf O Hf O O Hf Hf O Hf Hf Hf Hf O O O O O Hf O Hf O O O O O Hf O O O Hf O O Pb O Pb O Pb O O O O O Pb Pb Sm Pb Sm", "tags": "10101111000111100010000110110000000110011110001110101001110001100001000111221222111212212211122122212112111212222121112212112121112222112121112211111111111111111", "positions_angstrom": [[1.326, 2.22, 12.328], [3.743, 7.962, 6.385], [0.723, 10.239, 9.512], [6.683, 7.696, 8.28], [3.926, 4.72, 17.617], [1.201, 7.766, 9.762], [7.911, 9.582, 11.245], [2.731, 5.659, 9.484], [7.82, 4.75, 7.438], [2.595, 2.684, 7.715], [5.491, 1.182, 6.552], [9.668, 6.931, 16.119], [4.003, 5.159, 13.011], [4.416, 10.408, 13.504], [6.762, 9.741, 10.067], [7.615, 5.301, 8.957], [2.109, 6.927, 8.695], [10.08, 1.79, 8.551], [6.179, 6.678, 10.72], [6.416, 6.373, 9.165], [4.412, 10.348, 8.514], [3.906, 3.559, 8.034], [4.159, 0.345, 6.977], [8.343, 0.396, 11.997], [4.765, 7.929, 12.516], [9.396, 4.462, 7.275], [2.173, 3.6, 12.078], [4.706, 0.552, 10.976], [6.806, 7.455, 6.668], [1.114, 6.364, 7.563], [6.284, 1.548, 9.048], [2.072, 2.208, 9.151], [2.573, 7.153, 5.533], [4.028, 4.717, 9.155], [5.128, 5.672, 8.502], [0.504, 2.158, 13.683], [10.428, 8.807, 9.575], [6.64, 1.864, 7.483], [7.368, 5.939, 6.413], [2.435, 1.003, 12.212], [0.276, 7.74, 16.994], [5.116, 3.672, 17.872], [4.335, 8.814, 13.859], [9.496, 8.738, 6.74], [3.752, 9.564, 6.085], [1.523, 3.654, 7.041], [4.04, 0.985, 12.358], [0.722, 1.374, 9.596], [4.376, 4.05, 10.588], [0.493, 5.216, 5.345], [2.55, 4.551, 18.557], [6.892, 3.44, 7.205], [6.586, 10.299, 16.843], [9.544, 8.254, 8.302], [1.056, 6.641, 5.971], [9.303, 8.816, 10.721], [7.296, 8.496, 12.302], [0.352, 1.92, 11.055], [3.296, 7.754, 7.95], [2.926, 1.389, 6.824], [8.011, 1.134, 7.085], [1.576, 6.7, 16.908], [3.8, 3.855, 12.103], [10.473, 7.84, 5.788], [5.292, 7.533, 6.053], [9.605, 1.288, 7.057], [10.063, 10.273, 6.675], [5.552, 0.244, 9.655], [0.107, 3.94, 6.337], [7.954, 8.522, 6.198], [10.096, 2.412, 5.949], [6.28, 7.234, 12.249], [2.91, 10.037, 20.338], [8.142, 10.067, 20.307], [1.546, 4.764, 22.534], [8.266, 1.263, 23.916], [6.569, 2.928, 19.132], [4.265, 8.269, 22.34], [3.019, 1.265, 23.925], [5.68, 3.015, 22.815], [3.502, 4.622, 16.051], [3.929, 8.178, 20.298], [1.679, 10.228, 18.688], [9.517, 4.767, 22.33], [0.216, 3.022, 20.544], [9.516, 1.266, 22.334], [4.315, 3.019, 24.292], [5.449, 10.056, 20.661], [4.265, 1.269, 22.338], [0.433, 6.515, 22.816], [2.372, 8.218, 18.793], [8.423, 3.811, 16.001], [5.183, 8.496, 18.57], [9.514, 8.266, 22.33], [1.546, 8.267, 22.535], [2.872, 8.215, 14.237], [9.564, 3.018, 24.29], [7.124, 10.016, 24.339], [7.123, 6.511, 24.344], [6.636, 10.011, 18.856], [5.68, 10.015, 22.818], [2.561, 1.726, 19.099], [5.375, 2.834, 20.674], [1.873, 3.016, 24.351], [9.209, 8.259, 20.188], [9.309, 1.229, 20.19], [5.5, 6.808, 20.605], [1.874, 10.016, 24.35], [0.17, 9.953, 20.442], [3.018, 8.266, 23.927], [6.795, 1.265, 22.524], [4.265, 4.773, 22.34], [1.545, 1.266, 22.537], [-0.187, 7.58, 18.572], [0.433, 3.015, 22.819], [6.954, 6.269, 16.694], [8.678, 5.373, 17.05], [7.518, 4.786, 18.747], [9.565, 10.012, 24.29], [8.269, 8.262, 23.916], [9.088, 4.81, 20.328], [7.122, 3.013, 24.339], [4.132, 1.156, 20.3], [6.42, 6.741, 18.874], [0.432, 10.015, 22.818], [1.526, 6.372, 19.227], [6.796, 4.765, 22.525], [4.469, 6.205, 17.955], [8.14, 2.992, 20.516], [5.218, 8.558, 15.156], [6.792, 8.263, 22.532], [3.018, 4.765, 23.926], [9.564, 6.513, 24.287], [8.268, 4.763, 23.915], [-0.289, 4.797, 18.565], [8.081, 6.564, 20.366], [4.315, 6.516, 24.302], [0.067, 1.221, 18.487], [1.872, 6.516, 24.346], [1.125, 3.051, 18.691], [3.176, 10.256, 17.274], [8.836, 10.772, 15.047], [4.317, 10.018, 24.296], [5.678, 6.513, 22.823], [0.116, 6.418, 20.71], [0.643, 9.296, 16.892], [6.05, 4.835, 14.943], [2.806, 6.582, 20.617], [1.427, 4.57, 15.293], [0.776, 3.044, 16.699], [4.738, 1.098, 16.442], [7.758, 8.28, 18.577], [7.945, 1.469, 18.514], [5.358, 1.202, 18.671], [6.71, 6.214, 13.37], [4.494, 2.51, 12.742], [10.09, 10.455, 13.348], [2.513, 6.76, 12.54], [3.55, 8.072, 16.771], [7.573, 8.793, 15.513], [9.278, 1.74, 16.522]]}, "notes_on_the_results": {"known_limit": "Where our DFT code holds a lanthanide's 4f shell in the core, it uses pslibrary's PAW files with an added f projector. That projector was set by agreement with VASP, so a repeat in VASP isn't wholly independent. "}, "run_times": ["melt and quench of 2 cells with the learned potential PET-MAD, 64 runs (161 atoms): 2,015 to 6,331 s each on 4 vCPUs (AMD EPYC, Intel Xeon).", "r²SCAN relaxation in our DFT code, 127 runs (161 atoms): 126 to 974 s each on 16 vCPUs (AMD EPYC, Intel Xeon).", "HSE06 single point in our DFT code, 4 runs (161 atoms): 677 to 1,255 s each on 16 vCPUs (AMD EPYC, Intel Xeon)."]}